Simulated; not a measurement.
{"property": "formation energy and charge levels of a defect in a 2D semiconductor or insulator", "host": "monolayer MoSSe (Janus 2H)", "formula": "MoSSe", "defect": "an interstitial of Se inside the layer", "symbol": "Se_i", "series": ["Interstitials in monolayer MoSSe, with what is put in changing", "Monolayers with Se as an interstitial, with the host changing"], "method": "Plane-wave PAW DFT in our DFT code, on a free-standing monolayer that repeats only in its plane, with no symmetry and no vibrations. r²SCAN+rVV10 made 122 rough relaxations in a cell of 48 sites at one k-point, from different sites, remade bonds, random moves and net spins, and from the lowest neutral shapes among 120 relaxations in the learned potential PET-MAD and in another. r²SCAN+rVV10 relaxed the lowest few at each charge in the main cell of 108 sites at Γ, and HSE06, which has no dispersion here, relaxed the lowest few of those, and each charge's shape at the next. r²SCAN+rVV10 also tried HSE06's lowest. rev-vdW-DF2 relaxed only r²SCAN+rVV10's lowest, or failing that HSE06's. Each of these three functionals has its own lattice, which is held. Forces were brought under 0.025 eV/Å. The charges from −2 to +2 were tried. The screened hybrid is a single point on HSE06's structure. It is r²SCAN with a share of exact exchange that follows the sheet's calculated screening, from 6% at short range to 100% at long range. Spin–orbit coupling is only in the values that name it, which are single points with any moment along the normal. Each listed charge's lowest state in the main cell was tested by our DFT code's search for lower electronic states. A charged cell is corrected to a lone defect by our own form of the dielectric-slab correction (after Komsa and others, Phys. Rev. X 4, 031044), with r²SCAN+rVV10's static polarisabilities and the far atoms' potentials.", "lab_check_and_known_error": "This kind missed its lab check for levels, sites and ionisation energies, and passed it for the type of doping. The levels were measured by tunnelling in Mo and W dichalcogenides on substrates, while these sheets are free, and are themselves uncertain by 0.1 to 0.35 eV. With spin–orbit shifts added, HSE06's one-electron levels missed 21 measured depths by 0.30 eV on average (14% of the gap, against a mark of 10%), mostly by being shallower, and ordered 87% of clearly different pairs rightly. Its charge transition levels missed 12 by 0.29 eV (15%), the screened hybrid's by 0.27 (14%), and both ordered only 55% rightly. HSE06 had the measured type of doping in 24 of 26 cases, and the site, shape or spin in 10 of 14, some of them measured on thicker crystals, and two hosts' ionisation energies missed by 3% on average. Before doubtful measurements were set aside those were 25 of 29, 10 of 15 and, for three hosts, 6%. No formation energy was checked against a measurement. In r²SCAN+rVV10, and mostly in Mo and W dichalcogenides, a cell about twice as large moved formation energies and levels by 0.02 eV on average (under 1% of the mean energy or gap), though a shallow carrier's can move by 0.2. In that functional VASP repeated 49 formation energies to 0.02 eV on average (0.7% of their mean size), and 99 levels to under 0.01 eV (0.3% of the gap). In 59 cases from across this kind, a search with three times the starts found an HSE06 state that was over 0.1 eV lower (4% of a typical gap) at 10 of 195 charges, by up to 0.85 eV, though at none in a Mo or W dichalcogenide.", "definitions": "A defect counts as named while its guests stay near their sites and no other atom leaves its own by most of a bond. Other defects of the same atoms, such as swaps, weren't searched in full. Charge transition levels are thermodynamic, between the lowest shapes and spins found at each charge, and include the weakly screened energy of charging a sheet in vacuum. Of the band gaps, only the screened hybrid's and G₀W₀'s have that energy too, so a level just beyond another method's edge (a negative depth) can be inside a free sheet's gap. The screened hybrid's depths can be a few tenths of an eV too large, as its gap is mostly wider than G₀W₀'s and lacks spin–orbit coupling. A substrate or a dielectric would narrow the gap, and make donors and acceptors shallower. A carrier spreads over the cell if its mean weight on the outer half of the atoms is over 60% of that on all. A charge that is only such a carrier isn't counted, and a method that doesn't hold a charge has no value for its levels. A defect that is positive at mid-gap acts as a donor, and one that is negative as an acceptor, while a neutral one may still be a deep trap. There two charges are given where a level lies within 0.1 eV, and a neutral defect's spread carrier counts as given up. The screening length is 2π times the in-plane polarisability. One-electron levels are Kohn–Sham eigenvalues above that method's valence band, aligned by the far atoms with no charge correction. They're among the ten bands on either side of the last filled one, less those that spread over the cell. Without spin or spin–orbit coupling each holds two electrons. HSE06's solid reservoirs have r²SCAN+rVV10's cells, which are scaled to its own minimum unless they hold layers, chains or molecules. In a limit that is rich in one of the host's elements, the monolayer sets the other's, and no further compound is considered. A method in which the monolayer is unstable against its elements has no such limits. Heights count from the bent sheet, and nearest atoms are in Å from the defect's middle, with z along the normal. Moments are Hirshfeld's. A small v is a vacancy.", "notes": ["In HSE06 and r²SCAN+rVV10 neutral Se_i is metastable, since the same atoms are lower as another defect, which is described at the end. No barrier between them was calculated, and no other neutral value is of that form.", "Se_i(-1) has opposed moments in HSE06, which favours them, so it may be a broken-symmetry stand-in for the true spin state. Its largest moment is 0.7 μB there, and 0.6 in r²SCAN+rVV10.", "Se_i(-1) ended with other moments in rev-vdW-DF2 than it started with.", "In r²SCAN+rVV10 the level to the charge -2 lies well inside the conduction band, and isn't listed.", "This interstitial is highly metastable, and pushes one of the host's atoms off its site at only some charges. Each form is the lowest that stayed inside the sheet, so its levels and its stable and mid-gap charges may join different centres, and depend on which forms count.", "In HSE06 and the screened hybrid the charge -1 is stable over less than 0.15 eV, which is within the method's error."], "host_values": {"vacuum": "Energies count from the mean of the two faces' vacuum levels. In HSE06 that of the S face, at positive z, lies 0.78 eV above the Se face's.", "lattice_constants_Å": {"HSE06": [3.215], "r²SCAN+rVV10": [3.237], "rev-vdW-DF2": [3.236]}, "bonds_in_HSE06_Å": {"Mo–S": [2.4], "Mo–Se": [2.5]}, "band_gap_eV": {"HSE06": 2.1, "screened hybrid": 2.59, "r²SCAN+rVV10": 1.67, "rev-vdW-DF2": 1.61, "r²SCAN+rVV10 with spin–orbit coupling": 1.6, "G₀W₀ from r²SCAN, on HSE06's structure": 2.33}, "valence_band_from_the_vacuum_eV": {"HSE06": -6.07, "screened hybrid": -6.33, "r²SCAN+rVV10": -5.88, "rev-vdW-DF2": -5.86, "r²SCAN+rVV10 with spin–orbit coupling": -5.82}, "static_screening_length_in_r²SCAN+rVV10_Å": 46.3, "formation_energy_eV_per_formula_unit": {"HSE06": -2.58, "r²SCAN+rVV10": -2.38, "rev-vdW-DF2": -2.23}}, "formation_energy_when_neutral_eV": {"caution": "Some of these results are doubtful; see the notes after them.", "from solid Se (P3_121)": {"HSE06": 6.42, "r²SCAN+rVV10": 6.22, "rev-vdW-DF2": 5.95}, "notes_on_the_results": {"caution": ["At the charge 0 the same atoms were 5.2 eV lower as another defect, in HSE06, which isn't counted."]}}, "energy_released_as_the_free_neutral_atom_joins_the_sheet_eV": {"HSE06": -4.05, "r²SCAN+rVV10": -3.52, "rev-vdW-DF2": -3.13}, "charge_with_the_Fermi_level_at_mid_gap": {"HSE06": "0", "screened hybrid": "0", "r²SCAN+rVV10": "0", "rev-vdW-DF2": "0"}, "charges_stable_within_the_gap": {"HSE06": [1, 0, -1], "screened hybrid": [2, 1, 0, -1]}, "charge_transition_levels": [{"transition": "(+2/+1)", "caution": "Some of these results are doubtful; see the notes after them.", "from_the_vacuum_eV": {"HSE06": -6.08, "screened hybrid": -6.07, "r²SCAN+rVV10": -6.13, "rev-vdW-DF2": -6.15, "r²SCAN+rVV10 with spin–orbit coupling": -6.12}, "above_the_valence_band_eV": {"HSE06": -0.01, "screened hybrid": 0.27, "r²SCAN+rVV10": -0.25, "rev-vdW-DF2": -0.29, "r²SCAN+rVV10 with spin–orbit coupling": -0.31}, "below_the_conduction_band_eV": {"HSE06": 2.11, "screened hybrid": 2.33, "r²SCAN+rVV10": 1.92, "rev-vdW-DF2": 1.91, "r²SCAN+rVV10 with spin–orbit coupling": 1.91}, "notes_on_the_results": {"caution": ["At the charge +2 the same atoms were 3.2 eV lower as another defect, in r²SCAN+rVV10's rough search, which isn't counted. At the charge +1 the same atoms were 3.1 eV lower as another defect, in HSE06, which isn't counted."]}}, {"transition": "(+1/0)", "caution": "Some of these results are doubtful; see the notes after them.", "from_the_vacuum_eV": {"HSE06": -5.45, "screened hybrid": -5.53, "r²SCAN+rVV10": -5.48, "rev-vdW-DF2": -5.59, "r²SCAN+rVV10 with spin–orbit coupling": -5.47}, "above_the_valence_band_eV": {"HSE06": 0.62, "screened hybrid": 0.81, "r²SCAN+rVV10": 0.4, "rev-vdW-DF2": 0.27, "r²SCAN+rVV10 with spin–orbit coupling": 0.35}, "below_the_conduction_band_eV": {"HSE06": 1.49, "screened hybrid": 1.79, "r²SCAN+rVV10": 1.26, "rev-vdW-DF2": 1.34, "r²SCAN+rVV10 with spin–orbit coupling": 1.25}, "notes_on_the_results": {"caution": ["At the charge +1 the same atoms were 3.1 eV lower as another defect, in HSE06, which isn't counted. At the charge 0 the same atoms were 5.2 eV lower as another defect, in HSE06, which isn't counted."]}}, {"transition": "(0/-1)", "caution": "Some of these results are doubtful; see the notes after them.", "from_the_vacuum_eV": {"HSE06": -4.07, "screened hybrid": -3.88, "r²SCAN+rVV10": -3.96, "rev-vdW-DF2": -3.86, "r²SCAN+rVV10 with spin–orbit coupling": -3.96}, "above_the_valence_band_eV": {"HSE06": 2.0, "screened hybrid": 2.45, "r²SCAN+rVV10": 1.92, "rev-vdW-DF2": 2.01, "r²SCAN+rVV10 with spin–orbit coupling": 1.85}, "below_the_conduction_band_eV": {"HSE06": 0.11, "screened hybrid": 0.14, "r²SCAN+rVV10": -0.25, "rev-vdW-DF2": -0.39, "r²SCAN+rVV10 with spin–orbit coupling": -0.25}, "notes_on_the_results": {"caution": ["At the charge 0 the same atoms were 5.2 eV lower as another defect, in HSE06, which isn't counted. At the charge -1 the same atoms were 3.3 eV lower as another defect, in HSE06, which isn't counted."]}}], "agreement_of_the_methods": "HSE06, r²SCAN+rVV10 and rev-vdW-DF2 agree on the sign of the formation energy from the elements, and span 0.47 eV, or 7% of the largest. HSE06, screened hybrid, r²SCAN+rVV10 and rev-vdW-DF2 agree on its charge at mid-gap. From the vacuum, the 4 functionals' (+2/+1) levels span 0.08 eV, or 4% of HSE06's gap. From the vacuum, the 4 functionals' (+1/0) levels span 0.14 eV, or 7% of HSE06's gap. From the vacuum, the 4 functionals' (0/-1) levels span 0.21 eV, or 10% of HSE06's gap.", "states": [{"charge": 2, "method": "HSE06", "net_spin_μB": 0, "structure": "One Mo lies 0.15 Å from the sheet's middle plane, in a hollow, with 3 S at 2.42 (×2) and 2.53 Å, 4 Se at 2.48, 2.51 (×2) and 2.67 Å and 4 Mo at 2.49 (×2) and 3.66 (×2) Å. One Se lies 0.17 Å along the normal and 1.00 Å sideways from a site of Mo, with 1 S at 2.20 Å, 3 Mo at 2.47 Å and 1 Se at 2.48 Å. From it, that site's other neighbours are 2 S at 3.15 Å and 2 Se at 3.24 Å.", "Bader_charges_e": ["Mo +1.12", "Se -0.07"], "one_electron_levels_in_the_gap_eV": {"HSE06": ["1.16: empty, 62% on Mo, 21% on Se, 17% on S", "1.70: empty, 66% on Mo, 20% on Se, 14% on S", "1.79: empty, 72% on Mo, 15% on Se, 13% on S", "1.83: empty, 62% on Mo, 21% on Se, 16% on S", "1.97: empty, 54% on Mo, 26% on Se, 20% on S", "2.10: empty, 65% on Mo, 21% on Se, 14% on S"], "r²SCAN+rVV10 with spin–orbit coupling": ["0.70 (×2): empty", "1.17 (×2): empty", "1.24 (×2): empty", "1.31 (×2): empty", "1.45 (×2): empty", "1.54 (×2): empty"]}, "charge_correction_eV": 2.95, "nearest_atoms": ["Mo -1.07 0.62 0.22", "Se 1.07 -0.62 0.32", "S 2.25 -1.30 2.05", "S 0.17 2.05 1.73", "S -1.69 -1.17 1.73", "Mo 1.94 -2.93 0.16", "Mo 3.50 -0.22 0.16", "Se 2.13 -1.23 -1.83", "Mo -1.37 3.09 0.16", "Mo -3.36 -0.36 0.16", "Se 0.21 1.92 -1.50", "Se -1.55 -1.14 -1.50", "S -2.90 1.68 1.61", "Se -2.88 1.66 -1.44", "Mo 1.85 2.82 0.18", "Mo -1.52 -3.01 0.18", "S 3.42 1.76 1.64", "S 0.19 -3.84 1.64", "Se 3.38 1.74 -1.49", "Se 0.18 -3.80 -1.49"]}, {"charge": 1, "method": "HSE06", "net_spin_μB": 1, "structure": "One Mo lies 0.16 Å from the sheet's middle plane, in a hollow, with 3 S at 2.42 (×2) and 2.53 Å, 4 Mo at 2.49 (×2) and 3.66 (×2) Å and 4 Se at 2.48, 2.50 (×2) and 2.67 Å. One Se lies 0.19 Å along the normal and 1.01 Å sideways from a site of Mo, with 1 S at 2.21 Å, 3 Mo at 2.47 Å and 1 Se at 2.51 Å. From it, that site's other neighbours are 2 S at 3.16 Å and 2 Se at 3.25 Å.", "largest_moments_μB": ["Mo 0.59", "Mo 0.08", "Mo 0.06"], "Bader_charges_e": ["Mo +1.12", "Se -0.07"], "one_electron_levels_in_the_gap_eV": {"HSE06": ["0.72: up, filled, 61% on Mo, 23% on Se, 16% on S", "1.50: up, empty, 66% on Mo, 20% on Se, 14% on S", "1.82: up, empty, 76% on Mo, 12% on Se, 11% on S", "1.92: up, empty, 57% on Mo, 25% on Se, 18% on S", "2.02: up, empty, 53% on Mo, 26% on Se, 21% on S", "1.40: down, empty, 63% on Mo, 20% on Se, 16% on S", "1.86: down, empty, 75% on Mo, 13% on Se, 11% on S", "1.94: down, empty, 58% on Mo, 24% on Se, 18% on S", "2.03: down, empty, 58% on Mo, 23% on Se, 19% on S", "2.08: down, empty, 57% on Mo, 27% on Se, 17% on S"], "r²SCAN+rVV10 with spin–orbit coupling": ["0.63: filled", "0.98: empty", "1.10: empty", "1.34 (×3): empty", "1.40: empty", "1.47: empty", "1.51 (×2): empty"]}, "charge_correction_eV": 0.75, "nearest_atoms": ["Mo -1.08 0.62 0.24", "Se 1.08 -0.62 0.34", "S 2.26 -1.34 2.07", "S 0.15 2.05 1.74", "S -1.70 -1.18 1.74", "Mo 3.51 -0.26 0.16", "Mo 1.93 -2.93 0.16", "Mo -3.36 -0.36 0.16", "Mo -1.38 3.09 0.17", "Se 0.20 1.91 -1.48", "Se -1.56 -1.15 -1.49", "Se 2.13 -1.25 -1.85", "S -2.92 1.68 1.61", "Se -2.89 1.66 -1.43", "Mo -1.52 -3.01 0.18", "Mo 1.82 2.85 0.19", "S 3.40 1.71 1.63", "S 0.18 -3.84 1.64", "Se 3.36 1.70 -1.48", "Se 0.18 -3.80 -1.49"]}, {"charge": 0, "method": "HSE06", "net_spin_μB": 0, "structure": "One Se lies 1.40 Å from the sheet's middle plane, in a hollow, with 3 S at 2.41 Å and 3 Mo at 2.44 Å. The sheet bends by 0.4 Å across the cell.", "Bader_charges_e": ["Se -0.11"], "one_electron_levels_in_the_gap_eV": {"HSE06": ["0.04: filled, 47% on Mo, 37% on S, 16% on Se", "0.33 (×2): filled, 52% on Mo, 27% on Se, 22% on S", "2.08: empty, 60% on Mo, 25% on Se, 15% on S"], "r²SCAN+rVV10 with spin–orbit coupling": ["0.02 (×2): filled", "0.31 (×2): filled", "0.37 (×2): filled", "1.57 (×2): empty"]}, "nearest_atoms": ["Se 0.00 0.00 1.76", "S 0.00 -2.39 2.06", "S -2.07 1.20 2.06", "S 2.07 1.20 2.06", "Mo -1.88 -1.09 0.65", "Mo 0.00 2.18 0.65", "Mo 1.88 -1.09 0.65", "Se 1.55 0.89 -1.00", "Se -1.55 0.89 -1.00", "Se 0.00 -1.79 -1.00"], "next_states_found": [{"higher_by_eV": {"HSE06": 0.12}, "net_spin_μB": 0, "structure": "One Mo lies 0.17 Å from the sheet's middle plane, in a hollow, with 3 S at 2.42 (×2) and 2.54 Å, 4 Se at 2.48, 2.50 (×2) and 2.68 Å and 4 Mo at 2.49 (×2) and 3.67 (×2) Å. One Se lies 0.20 Å along the normal and 1.03 Å sideways from a site of Mo, with 1 S at 2.22 Å, 3 Mo at 2.47 Å and 1 Se at 2.54 Å. From it, that site's other neighbours are 2 S at 3.16 Å and 2 Se at 3.24 Å. Its moments are opposed (a broken-symmetry state), so this isn't a true gap between multiplets."}, {"higher_by_eV": {"HSE06": 0.19}, "net_spin_μB": 2, "structure": "One Mo lies 0.16 Å from the sheet's middle plane, in a hollow, with 3 S at 2.41 (×2) and 2.54 Å, 4 Se at 2.48, 2.50 (×2) and 2.68 Å and 4 Mo at 2.49 (×2) and 3.69 (×2) Å. One Se lies 0.20 Å along the normal and 1.03 Å sideways from a site of Mo, with 1 S at 2.22 Å, 3 Mo at 2.47 Å and 1 Se at 2.54 Å. From it, that site's other neighbours are 2 S at 3.15 Å and 2 Se at 3.24 Å."}]}, {"charge": -1, "method": "HSE06", "net_spin_μB": 1, "structure": "One Mo lies 0.17 Å from the sheet's middle plane, in a hollow, with 3 S at 2.42 (×2) and 2.51 Å, 4 Se at 2.47, 2.50 (×2) and 2.64 Å and 3 Mo at 2.51 (×2) and 3.69 Å. One Se lies 0.20 Å along the normal and 1.01 Å sideways from a site of Mo, with 1 S at 2.22 Å, 3 Mo at 2.48 Å and 1 Se at 2.55 Å. From it, that site's other neighbours are 2 S at 3.15 and 3.17 Å and 2 Se at 3.23 and 3.25 Å.", "largest_moments_μB": ["Mo 0.72", "Mo -0.68", "Mo 0.59", "Mo 0.16", "Mo 0.10", "Mo 0.06"], "Bader_charges_e": ["Mo +1.11", "Se -0.07"], "one_electron_levels_in_the_gap_eV": {"HSE06": ["0.72: up, filled, 60% on Mo, 24% on Se, 16% on S", "1.24: up, filled, 76% on Mo, 13% on Se, 11% on S", "2.04: up, empty, 64% on Mo, 22% on Se, 14% on S", "0.77: down, filled, 61% on Mo, 23% on Se, 16% on S", "2.06: down, empty, 61% on Mo, 24% on Se, 15% on S", "2.10: down, empty, 62% on Mo, 22% on Se, 16% on S"], "r²SCAN+rVV10 with spin–orbit coupling": ["0.77: filled", "0.82: filled", "1.24: filled", "1.52 (×2): empty", "1.57 (×3): empty"]}, "charge_correction_eV": 0.7, "nearest_atoms": ["Mo -1.07 0.62 0.26", "Se 1.07 -0.62 0.36", "S 2.30 -1.33 2.07", "S 0.16 2.08 1.74", "S -1.71 -1.19 1.73", "Mo 3.51 -0.26 0.17", "Mo 1.98 -2.92 0.17", "Se 0.20 1.93 -1.44", "Se -1.56 -1.15 -1.44", "S -2.89 1.66 1.63", "Mo -1.38 3.12 0.18", "Mo -3.38 -0.37 0.18", "Se 2.16 -1.25 -1.85", "Se -2.85 1.64 -1.39", "Mo 1.83 2.90 0.20", "Mo -1.59 -3.05 0.20", "S 3.39 1.71 1.63", "S 0.22 -3.81 1.63", "Se 3.35 1.71 -1.47", "Se 0.20 -3.77 -1.47"], "next_states_found": [{"higher_by_eV": {"HSE06": 0.44}, "net_spin_μB": 3, "structure": "One Se lies 0.91 Å from the sheet's middle plane, in a hollow, with 3 Mo at 2.41 and 2.50 (×2) Å and 3 Se at 2.48 (×2) and 2.72 Å. Of the host's atoms, these have drawn apart: Mo–Se from 2.50 to 3.80 Å (×2). The sheet bends by 0.3 Å across the cell."}]}], "lowest_neutral_shapes_of_the_search": [{"method": "r²SCAN+rVV10, roughly, in the small cell", "above_the_lowest_eV": 0.0, "net_spin_μB": 0, "structure": "One Se lies 1.43 Å from the sheet's middle plane, in a hollow, with 3 S at 2.39 Å and 3 Mo at 2.45 and 2.47 (×2) Å. The sheet bends by 0.2 Å across the cell."}, {"method": "r²SCAN+rVV10, roughly, in the small cell", "above_the_lowest_eV": 0.1, "net_spin_μB": 0, "structure": "One Mo lies 0.13 Å from the sheet's middle plane, in a hollow, with 3 S at 2.42 (×2) and 2.56 Å, 4 Se at 2.45, 2.52 (×2) and 2.68 Å and 4 Mo at 2.48 (×2) and 3.66 (×2) Å. One Se lies 0.14 Å along the normal and 0.98 Å sideways from a site of Mo, with 1 S at 2.25 Å, 3 Mo at 2.45, 2.47 and 2.49 Å and 1 Se at 2.54 Å. From it, that site's other neighbours are 2 S at 3.11 and 3.14 Å and 2 Se at 3.20 and 3.23 Å."}, {"method": "r²SCAN+rVV10, roughly, in the small cell", "above_the_lowest_eV": 0.4, "net_spin_μB": 2, "structure": "One Se lies 0.65 Å from the sheet's middle plane, in a hollow, with 3 Mo at 2.38 and 2.45 (×2) Å and 3 Se at 2.44 (×2) and 2.78 Å. Of the host's atoms, these have drawn apart: Mo–Se from 2.52 to 3.79 Å (×2). The sheet bends by 0.2 Å across the cell."}, {"method": "r²SCAN+rVV10, roughly, in the small cell", "above_the_lowest_eV": 0.6, "net_spin_μB": 0, "structure": "One Mo lies 0.13 Å from the sheet's middle plane, in a hollow, with 3 S at 2.39, 2.49 and 2.57 Å, 4 Se at 2.43, 2.51, 2.54 and 2.69 Å and 4 Mo at 2.46, 2.49, 3.60 and 3.68 Å. One Se lies 0.18 Å along the normal and 1.20 Å sideways from a site of Mo, with 1 S at 2.24 Å, 3 Mo at 2.40, 2.43 and 2.58 Å and 2 Se at 2.66 and 2.80 Å. From it, that site's other neighbours are 2 S at 2.75 and 3.51 Å and 1 Se at 3.64 Å."}], "the_same_neutral_atoms_as_another_defect": {"lower_by_eV": {"HSE06": 5.2, "r²SCAN+rVV10": 5.05}, "method": "HSE06", "net_spin_μB": 0, "structure": "One Se lies 2.06 Å beyond the sheet's outer plane of atoms, in line with a site of S along the normal, with 1 S at 2.09 Å."}, "run_times": ["r²SCAN+rVV10 single point in our DFT code (48 atoms): 18 s on 4 vCPUs (AMD EPYC).", "r²SCAN+rVV10 rough relaxations of the search, up to eight in turn, in our DFT code, 24 runs (49 atoms): 46 to 4,500 s each on 4 vCPUs (AMD EPYC, Intel Xeon).", "relaxations with a learned potential, and not DFT (49 atoms): 14 s on one shared H100.", "relaxations with the learned potential PET-MAD, and not DFT (49 atoms): 191 s on 16 vCPUs (AMD EPYC).", "r²SCAN+rVV10 single point in our DFT code, 6 runs (108 to 109 atoms): 32 to 117 s each on 16 vCPUs (AMD EPYC, Intel Xeon).", "r²SCAN+rVV10 relaxation in our DFT code, 13 runs (109 atoms): 74 to 292 s each on 16 vCPUs (AMD EPYC, Intel Xeon).", "HSE06 single point in our DFT code (108 atoms): 18 s on one H200.", "HSE06 relaxation in our DFT code, 4 runs (109 atoms): 11 to 74 s each on one H200.", "HSE06 relaxation in our DFT code, 6 runs (109 atoms): 123 to 1,013 s each on 16 vCPUs (AMD EPYC, Intel Xeon).", "r²SCAN+rVV10 search for a lower electronic state in our DFT code, 5 runs (109 atoms): 178 to 664 s each on 16 vCPUs (AMD EPYC, Intel Xeon).", "HSE06 search for a lower electronic state in our DFT code (109 atoms): 1,678 s on 16 vCPUs (Intel Xeon).", "HSE06 search for a lower electronic state in our DFT code, 4 runs (109 atoms): 34 to 40 s each on one H200.", "screened hybrid single point in our DFT code (108 atoms): 24 s on one H200.", "screened hybrid single point with a search for a lower electronic state in our DFT code, 4 runs (109 atoms): 32 to 91 s each on one H200.", "rev-vdW-DF2 single point in our DFT code (108 atoms): 30 s on 16 vCPUs (AMD EPYC).", "rev-vdW-DF2 relaxation with a search for a lower electronic state in our DFT code, 4 runs (109 atoms): 65 to 458 s each on 16 vCPUs (AMD EPYC, Intel Xeon).", "r²SCAN+rVV10 spin–orbit single point in our DFT code (108 atoms): 14 s on one H200.", "r²SCAN+rVV10 spin–orbit single point with a search for a lower electronic state in our DFT code, 4 runs (109 atoms): 17 to 36 s each on one H200."]}